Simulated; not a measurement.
{"property": "hyperfine couplings of a paramagnetic defect, as ESR and ENDOR would see them", "host": "silicon", "formula": "Si", "defect": "Pt on a site of Si next to an interstitial C", "symbol": "Pt_Si–C_i", "charge": -1, "spin_S": "1/2", "method": "Every coupling is calculated by DFT, and not measured, in the plane-wave PAW program VASP 6.6.1 (a patched build), with the tensors as in Szász, Hornos, Marsman and Gali (Phys. Rev. B 88, 075202). Each is under its method's name: the screened hybrid HSE06; DD-PBE0, an unscreened hybrid with a share of 1/ε∞ = 0.089 of exact exchange (with ε∞ from HSE06 in our DFT code); the meta-GGA r²SCAN; or the GGA PBEsol. With less exact exchange a trapped carrier tends to spread further. The cell has 216 sites, on r²SCAN's lattice from our DFT code, with the Γ point alone, a cutoff of 400 eV and the PAW files C, Pt_pv and Si_GW. The starting structure and the spin came from an earlier search over sites, shapes and spins, in r²SCAN and HSE06 in our DFT code. HSE06 relaxed it at that spin, aiming at forces under 0.05 eV/Å. Each method was then made self-consistent at that one structure and spin, from HSE06's orbitals. To show the one k-point's error, which is probably smaller in the hybrids, PBEsol was also run on a 2×2×2 Monkhorst–Pack mesh. The contact term includes VASP's perturbative term for the core's polarisation at C and Pt, which VASP finds with a GGA's potential in every method. It leaves out the frozen core's polarisation at Si. The calculation is scalar-relativistic, with no spin–orbit coupling, and so has no g shift and no orbital term. It has no vibrations either. Nuclear spins, moments and abundances are from EasySpin's table, after Stone (IAEA INDC(NDS)-0658 and 0650).", "lab_check": "For transition-metal guests' own nuclei, the method missed its check against 28 measured couplings: HSE06's median error in a coupling's size was 39%, with 8 within 30%. DD-PBE0's was 39%, r²SCAN's 51% and PBEsol's 48%. Even the 16 d³ and d⁵ ions of V to Fe, which have little orbital moment, were all too small in size in HSE06, by 30 to 57%. The 5 d⁷ and d⁸ ions of Co, Ni and Cu, whose orbital term is left out, were all too large, by 15 to 216%. For nuclei other than transition-metal guests' own, the method passed its check against 73 measured couplings of 45 centres: HSE06's median error in a coupling's size was 7%, with 65 within 30%. DD-PBE0's was 7%, r²SCAN's 10% and PBEsol's 19%. HSE06's median error in 16 measured quadrupole couplings' sizes was 8%, and 58 of 71 centres had the point group of their source's model. Signs weren't checked, and many of the measured values were read from abstracts or from others' tables. Another 8 measured centres have no finished calculation.", "known_error": "In tests in HSE06 on a few centres, the largest coupling of the atom with the most spin changed by up to 7% in a cell twice as large (5 centres, in SiC, AlN, Si₃N₄ and HfO₂), by up to 3% with a higher cutoff and finer grids (9 centres), and by under 1% when relaxed further (10). In the first two of those tests, weaker couplings changed by up to 11% and 6%. All of those were at the Γ point. For five more centres in smaller cells of InGaZnO₄, In₂O₃ and ZnO, three of them at a mean-value point, the higher cutoff and finer grids changed none by over 4%. In narrower gaps the spin reaches further, and the errors are larger: for Se⁺ in Si, in PBEsol, 512 sites on a mesh changed the nearest Si's coupling by about 20%, and a weaker one by over a factor of two. Each PAW file was tested on a few small radicals or free ions, against all-electron X2C in PySCF in the same functional, with the coupling's operator by our own code. Each isotope below has VASP's error in a for the worst test with s-like spin, and for the worst with pure p or d spin, whose a comes from polarisation alone, where there was such a test. Those errors are percentages of the all-electron HSE06 value, and a positive one lies on the side away from zero. With p or d spin, much of r²SCAN's and PBEsol's difference from HSE06 in a is this error in the core's treatment, so b and the atoms' spins compare the functionals more fairly. The field gradients weren't tested in that way. Quadrupole couplings of B, Zn, Ga, Ge and In may be somewhat off. Searching 61 defects again, with three times the random moves, found a lower state at 7 of their 183 stable charges (4%).", "definitions": "Couplings are for H = S·A·I, with the state's whole spin S, and include the sign of the isotope's magnetic moment. The isotropic part a is the contact term. The axial part b is half of the dipolar principal value of largest size, so an axial tensor has a + 2b along its axis and a − b across it. At g = 2, 28.0 MHz splits a line by 1 mT. Vzz is the electric field gradient's principal value of largest size, and η is |Vxx − Vyy|/|Vzz|. In the methods other than HSE06, b and Vzz are from the principal values whose axes lie nearest to HSE06's. An atom's spin is the net spin, in electrons, of all the space that is nearer to it than to any other atom, so a vacancy's is shared among its neighbours. The parts by angular momentum are those within its PAW sphere, which misses much of a diffuse orbital and can take in some of a neighbour's. Places are in Å from the defect's middle. They and the axes are in the Cartesian frame of the primitive cell below. A small v is a vacancy.", "notes": ["Another state, with S = 3/2, was relaxed too, and in HSE06 lies 0.22 eV above this one.", "In PBEsol most of the spin has spread or moved to other atoms than HSE06's, as when the level falls in a band, so the values there aren't of the same state."], "structure_in_HSE06": {"in_words": "One C lies between the sites, with 3 Si at 1.81 to 1.87 Å. One Pt lies 0.60 Å from a 4-fold site of Si, with 5 Si at 2.35 to 2.51 Å. Those two atoms are 3.47 Å apart. Of the host's other atoms, these have drawn apart: Si–Si from 2.36 to 3.35 Å.", "atoms_as_element_x_y_z_spin": ["C 1.17 1.17 0.51 0.59", "Pt -1.17 -1.17 -0.51 0.00", "Si 2.41 2.41 1.00 0.01", "Si 0.55 0.56 -1.10 0.01", "Si -0.03 -0.03 1.27 0.01", "Si -0.34 -2.79 -2.00 0.00", "Si -2.79 -0.34 -2.00 0.00", "Si -2.71 -2.71 0.68 0.00", "Si 3.90 1.12 2.26 0.03", "Si 1.11 3.90 2.25 0.03", "Si 2.46 -0.36 -2.10 0.04", "Si -0.36 2.46 -2.10 0.04"]}, "spin_on_all_atoms_by_element": {"HSE06": {"C": 0.59, "Pt": 0.0, "Si": 0.41}, "DD-PBE0": {"C": 0.53, "Pt": 0.0, "Si": 0.47}, "r²SCAN": {"C": 0.58, "Pt": 0.0, "Si": 0.42}, "PBEsol": {"C": 0.03, "Pt": 0.09, "Si": 0.88}, "PBEsol on the mesh": {"C": 0.45, "Pt": 0.01, "Si": 0.54}}, "isotopes": {"¹³C": {"I": "1/2", "γ/2π_MHz/T": 10.708, "natural_abundance_percent": 1.07, "tests_on_radicals": {"with s-like spin": {"all_electron_a_in_HSE06_MHz": 288, "VASP's_error_percent": {"HSE06": 1, "r²SCAN": 9, "PBEsol": 5}}, "with pure p spin": {"all_electron_a_in_HSE06_MHz": 83.2, "VASP's_error_percent": {"HSE06": 5, "r²SCAN": 40, "PBEsol": 19}}, "VASP's_error_in_b_in_HSE06_percent": 3}}, "¹⁹⁵Pt": {"I": "1/2", "γ/2π_MHz/T": 9.292, "natural_abundance_percent": 33.832, "tests_on_radicals": {"with pure d spin": {"all_electron_a_in_HSE06_MHz": -1336, "VASP's_error_percent": {"HSE06": -17, "r²SCAN": -28, "PBEsol": 11}}, "VASP's_error_in_b_in_HSE06_percent": 4}}, "²⁹Si": {"I": "1/2", "γ/2π_MHz/T": -8.465, "natural_abundance_percent": 4.6832, "tests_on_radicals": {"with s-like spin": {"all_electron_a_in_HSE06_MHz": -416, "VASP's_error_percent": {"HSE06": 1, "r²SCAN": -5, "PBEsol": 2}}, "with pure p spin": {"all_electron_a_in_HSE06_MHz": -145, "VASP's_error_percent": {"HSE06": 3, "r²SCAN": -15, "PBEsol": 8}}, "VASP's_error_in_b_in_HSE06_percent": -1}}}, "about_the_shells": "No symmetry was imposed on the runs. The approximate point group has those of the crystal's operations that keep the nearby atoms within 0.07 Å (0.2 Å in a flexible network, if its bonds match), and the main spins and their couplings within 15%, in HSE06 or on a mesh if one was run. Spins and tensors are averaged over it, since the supercell and its k-point often have less symmetry than the defect. Where they split like nuclei by more than that, the group found is too low. A shell is the nuclei of one element that lie about as far from the defect's middle and whose principal values match within about 5% of the largest, by symmetry or by chance. Its values are their mean, and its place, neighbours and axis are those of one of them. Only the defect's own atoms, those with the most spin and the most strongly coupled are given, and none that lies nearly as close to the defect's image in the next cell. The values are for one frozen structure, whose spin can be gathered on fewer atoms than ESR finds. A real centre that hops or tunnels between like distortions shows their average, and one on another of the host's sites may differ.", "approximate_point_group": "Cs", "shells": [{"nucleus": "¹³C", "count": 1, "role": "the defect's own and the one with the most spin in HSE06", "place_Å": "1.17 1.17 0.51", "neighbours": "3 Si at 1.81 to 1.87 Å", "spin_on_each_atom": {"HSE06": 0.593, "DD-PBE0": 0.529, "r²SCAN": 0.581, "PBEsol": 0.03, "PBEsol on the mesh": 0.449}, "spin_in_its_sphere_in_HSE06": {"s": 0.018, "p": 0.291}, "isotropic_a_MHz": {"HSE06": 59.1, "DD-PBE0": 45.7, "r²SCAN": 106, "PBEsol": 1.3, "PBEsol on the mesh": 37.8}, "core's_part_of_a_in_HSE06_MHz": -60.2, "axial_b_MHz": {"HSE06": 50.9, "DD-PBE0": 46.1, "r²SCAN": 51.7, "PBEsol": 0.08, "PBEsol on the mesh": 38.3}, "principal_values_in_HSE06_MHz": [161, 8.95, 7.56], "axis_of_b_in_HSE06": "0.71 -0.71 0.00"}, {"nucleus": "¹⁹⁵Pt", "count": 1, "role": "the defect's own", "place_Å": "-1.17 -1.17 -0.51", "from_the_nearest_atom_with_the_most_spin_Å": 3.47, "neighbours": "5 Si at 2.35 to 2.51 Å", "spin_on_each_atom": {"HSE06": 0.002, "DD-PBE0": 0.004, "r²SCAN": 0.003, "PBEsol": 0.091, "PBEsol on the mesh": 0.008}, "spin_in_its_sphere_in_HSE06": {"p": 0.001, "d": -0.005}, "isotropic_a_MHz": {"HSE06": -18.4, "DD-PBE0": -19.7, "r²SCAN": -18.2, "PBEsol": 310, "PBEsol on the mesh": -14.2}, "core's_part_of_a_in_HSE06_MHz": 11.0, "axial_b_MHz": {"HSE06": 9.38, "DD-PBE0": 10.8, "r²SCAN": 10.7, "PBEsol": -56.0, "PBEsol on the mesh": 12.6}, "principal_values_in_HSE06_MHz": [-29.3, -26.3, 0.36], "axis_of_b_in_HSE06": "0.71 -0.71 0.00"}, {"nucleus": "²⁹Si", "count": 2, "place_Å": "2.46 -0.36 -2.10", "from_the_nearest_atom_with_the_most_spin_Å": 3.29, "neighbours": "4 Si at 2.33 to 2.37 Å", "spin_on_each_atom": {"HSE06": 0.04, "DD-PBE0": 0.041, "r²SCAN": 0.041, "PBEsol": 0.007, "PBEsol on the mesh": 0.042}, "spin_in_its_sphere_in_HSE06": {"s": 0.006, "p": 0.016, "d": 0.001}, "isotropic_a_MHz": {"HSE06": -51.8, "DD-PBE0": -50.7, "r²SCAN": -55.3, "PBEsol": -8.34, "PBEsol on the mesh": -44.4}, "axial_b_MHz": {"HSE06": -5.28, "DD-PBE0": -5.23, "r²SCAN": -5.22, "PBEsol": -0.65, "PBEsol on the mesh": -5.43}, "principal_values_in_HSE06_MHz": [-62.4, -46.8, -46.3], "axis_of_b_in_HSE06": "-0.55 0.48 0.68"}, {"nucleus": "²⁹Si", "count": 2, "place_Å": "1.11 3.90 2.25", "from_the_nearest_atom_with_the_most_spin_Å": 3.24, "neighbours": "4 Si at 2.34 to 2.36 Å", "spin_on_each_atom": {"HSE06": 0.032, "DD-PBE0": 0.034, "r²SCAN": 0.033, "PBEsol": 0.004, "PBEsol on the mesh": 0.032}, "spin_in_its_sphere_in_HSE06": {"s": 0.004, "p": 0.011, "d": 0.001}, "isotropic_a_MHz": {"HSE06": -38.8, "DD-PBE0": -36.8, "r²SCAN": -40.4, "PBEsol": -0.33, "PBEsol on the mesh": -31.5}, "axial_b_MHz": {"HSE06": -3.98, "DD-PBE0": -4.01, "r²SCAN": -4.05, "PBEsol": -0.41, "PBEsol on the mesh": -3.71}, "principal_values_in_HSE06_MHz": [-46.7, -35.3, -34.3], "axis_of_b_in_HSE06": "0.62 -0.53 -0.57"}, {"nucleus": "²⁹Si", "count": 1, "place_Å": "2.41 2.41 1.00", "from_the_nearest_atom_with_the_most_spin_Å": 1.81, "neighbours": "1 C at 1.81 Å and 3 Si at 2.34 to 2.42 Å", "spin_on_each_atom": {"HSE06": 0.009, "DD-PBE0": 0.014, "r²SCAN": 0.004, "PBEsol": 0.006, "PBEsol on the mesh": 0.02}, "spin_in_its_sphere_in_HSE06": {"s": -0.004, "p": -0.013, "d": 0.012}, "isotropic_a_MHz": {"HSE06": 33.9, "DD-PBE0": 26.8, "r²SCAN": 33.2, "PBEsol": 0.26, "PBEsol on the mesh": 19.3}, "axial_b_MHz": {"HSE06": -0.78, "DD-PBE0": -0.43, "r²SCAN": -0.92, "PBEsol": 0.42, "PBEsol on the mesh": -0.02}, "principal_values_in_HSE06_MHz": [34.7, 34.6, 32.3], "axis_of_b_in_HSE06": "-0.47 -0.47 0.74"}, {"nucleus": "²⁹Si", "count": 2, "place_Å": "1.21 -1.64 2.36", "from_the_nearest_atom_with_the_most_spin_Å": 3.36, "neighbours": "4 Si at 2.30 to 2.36 Å", "spin_on_each_atom": {"HSE06": 0.027, "DD-PBE0": 0.028, "r²SCAN": 0.027, "PBEsol": 0.025, "PBEsol on the mesh": 0.026}, "spin_in_its_sphere_in_HSE06": {"s": 0.003, "p": 0.01, "d": 0.001}, "isotropic_a_MHz": {"HSE06": -25.4, "DD-PBE0": -23.5, "r²SCAN": -26.6, "PBEsol": -2.16, "PBEsol on the mesh": -19.5}, "axial_b_MHz": {"HSE06": -3.49, "DD-PBE0": -3.44, "r²SCAN": -3.47, "PBEsol": -2.86, "PBEsol on the mesh": -3.08}, "principal_values_in_HSE06_MHz": [-32.3, -22.1, -21.6], "axis_of_b_in_HSE06": "0.58 -0.57 0.58"}, {"nucleus": "²⁹Si", "count": 2, "place_Å": "-0.03 -0.03 1.27", "from_the_nearest_atom_with_the_most_spin_Å": 1.87, "neighbours": "1 C at 1.87 Å, 3 Si at 2.30 to 2.51 Å and 1 Pt at 2.40 Å", "spin_on_each_atom": {"HSE06": 0.009, "DD-PBE0": 0.013, "r²SCAN": 0.004, "PBEsol": 0.05, "PBEsol on the mesh": 0.019}, "spin_in_its_sphere_in_HSE06": {"s": -0.003, "p": -0.011, "d": 0.011}, "isotropic_a_MHz": {"HSE06": 28.2, "DD-PBE0": 21.9, "r²SCAN": 24.7, "PBEsol": -14.7, "PBEsol on the mesh": 15.6}, "axial_b_MHz": {"HSE06": -0.77, "DD-PBE0": -0.49, "r²SCAN": -0.91, "PBEsol": -5.93, "PBEsol on the mesh": -0.23}, "principal_values_in_HSE06_MHz": [29.1, 28.8, 26.7], "axis_of_b_in_HSE06": "-0.08 -0.08 0.99"}, {"nucleus": "²⁹Si", "count": 2, "place_Å": "5.25 2.50 3.56", "from_the_nearest_atom_with_the_most_spin_Å": 5.27, "neighbours": "4 Si at 2.34 to 2.36 Å", "spin_on_each_atom": {"HSE06": 0.013, "DD-PBE0": 0.014, "r²SCAN": 0.014, "PBEsol": 0.005, "PBEsol on the mesh": 0.014}, "spin_in_its_sphere_in_HSE06": {"s": 0.002, "p": 0.004}, "isotropic_a_MHz": {"HSE06": -13.3, "DD-PBE0": -14.4, "r²SCAN": -14.9, "PBEsol": -1.59, "PBEsol on the mesh": -12.9}, "axial_b_MHz": {"HSE06": -1.43, "DD-PBE0": -1.46, "r²SCAN": -1.48, "PBEsol": -0.8, "PBEsol on the mesh": -1.65}, "principal_values_in_HSE06_MHz": [-16.2, -12.1, -11.8], "axis_of_b_in_HSE06": "0.62 0.56 0.55"}], "agreement_between_methods": {"about": "Each is against HSE06. The overlap is 1 − Σ|s − s′|/Σ(|s| + |s′|) over all atoms, and is 1 where their spins are the same. The counts and the mean are over the shells above that have a principal value of 5 MHz or more in HSE06, and the mean is of the changes' sizes, in the principal value whose axis lies nearest to that of HSE06's largest.", "DD-PBE0": {"overlap_of_the_atoms'_spins": 0.94, "shells_with_the_same_sign_of_a": "8 of 8", "same_strongest_shell": true, "mean_change_in_the_largest_principal_value_percent": 11}, "r²SCAN": {"overlap_of_the_atoms'_spins": 0.97, "shells_with_the_same_sign_of_a": "8 of 8", "same_strongest_shell": true, "mean_change_in_the_largest_principal_value_percent": 9}, "PBEsol": {"overlap_of_the_atoms'_spins": 0.25, "shells_with_the_same_sign_of_a": "6 of 8", "same_strongest_shell": false, "mean_change_in_the_largest_principal_value_percent": 182}}, "host_crystal": {"space_group": "Fd-3m", "primitive_cell_Å": ["0.0000 2.7221 -2.7221", "-2.7221 -2.7221 0.0000", "0.0000 2.7221 2.7221"], "supercell_matrix": [[-3, -6, -3], [-3, 0, 3], [-3, 0, -3]], "nearest_image_Å": 16.3}, "run_times": ["a rough start in PBEsol or PBEsol+U, an HSE06 relaxation, and the couplings in HSE06 and then in the three other methods, and in PBEsol on a mesh, in VASP (217 atoms): 5,959 s on 32 vCPUs (AMD EPYC).", "a rough start in PBEsol or PBEsol+U and an HSE06 relaxation of the other state, in VASP (217 atoms): 2,251 s on 32 vCPUs (AMD EPYC)."]}